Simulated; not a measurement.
{"formula": "CaCu3Ga2Sb2O12", "space_group": "Pn-3", "property": "orbital make-up of the electronic states", "method": {"name": "r²SCAN+U (U = 3 eV on Cu), with Löwdin's projections of the states", "program": "our DFT code", "known_error": "In our tests on eleven compounds of Cr to Ni, VASP's U, which acts on other orbitals than our DFT code's, gave the d states 1 to 9 points more of the valence edge, in one made the lowest empty state another band's, and moved the d states' centre up by up to 0.4 eV and the anion's p down by up to 0.6 in the five where those were compared, while another choice of orbitals often changes a share by 10 to 60% of itself."}, "notes": ["Our DFT code projects the states on free atoms' orbitals, made orthogonal by Löwdin's method, and our own script averages over energy, so counts and shares are approximate.", "A shell's centre is the mean energy of the middle 80% of its filled states, over all its element's atoms, and its marks are the means around their 10% and 90% points. Its count includes its share of the bonds, so a formally empty shell has one too.", "What a shell has below the lowest energy that is counted, as in the 2s bands of N, O and F, is left out, so its count can be short.", "Energies are from the valence-band top, and states are counted down to −12 eV, or −17 for Ga 4s and Sb 5s. A shell may have gaps between its marks, so its centre is a mean and needn't be a level. Weight in a distant band can pull a mark far out, and the centre too.", "The U lowers the filled states of the shell that it acts on and raises the empty ones, so these figures depend on its size.", "The shares of the highest filled and the lowest empty state are means over any states that are degenerate with them. Those within 0.3 eV can differ, since a flatter band nearby can outweigh that state.", "The rest of the states lies in shells that aren't named, such as most elements' outer s, or in no orbital, as between the atoms. Most metals' empty p shells aren't projected on, so their neighbours' counts and shares take in part of that weight.", "The empty d shell of Ca is projected on for the shares, and not for the counts.", "The d shell of Ca is wide enough to take in part of the neighbours' states, so its weight in the filled states can be too high.", "These states are calculated without spin–orbit coupling, which would split Sb 5p.", "The remaining notes are on the crystal's structure and ground state.", "In our tests on ten oxides and oxychlorides of divalent Cu, the gap in r²SCAN with a U missed measured ones by 0.4 eV on average, and was from 1.0 too narrow to 0.4 too wide.", "r²SCAN+U can choose the wrong magnetic order, or give one to a crystal that really has none."], "caution": "The crystal's structure or ground state is in some doubt; see the notes after the results.", "structure": {"origin_choice": 2, "cell": {"a": 7.459}, "sites": [["Ca", "2a", 0.25, 0.25, 0.25], ["Cu", "6d", 0.25, 0.75, 0.75], ["Ga", "4b", 0, 0, 0], ["Sb", "4c", 0.5, 0.5, 0.5], ["O", "24h", 0.0541, 0.5724, 0.7499]], "relaxed_in": "r²SCAN+U (U = 3 eV on Cu)", "starting_structure": "a calculated one from the Open Quantum Materials Database"}, "values": {"filled_shells": {"Cu 3d": {"electrons_per_atom": 9.2, "centre_eV": -3.19, "lower_mark_eV": -5.3, "upper_mark_eV": -1.5}, "Ga 4s": {"electrons_per_atom": 0.5, "centre_eV": -6.46, "lower_mark_eV": -8.5, "upper_mark_eV": -3.2}, "Ga 4p": {"electrons_per_atom": 0.8, "centre_eV": -4.41, "lower_mark_eV": -6.8, "upper_mark_eV": -2.2}, "Sb 5s": {"electrons_per_atom": 0.7, "centre_eV": -8.41, "lower_mark_eV": -9.4, "upper_mark_eV": -5.5}, "Sb 5p": {"electrons_per_atom": 1.1, "centre_eV": -5.04, "lower_mark_eV": -6.7, "upper_mark_eV": -2.5}, "O 2p": {"electrons_per_atom": 5.1, "centre_eV": -2.75, "lower_mark_eV": -6.1, "upper_mark_eV": -0.7}}, "shares_within_0.3_eV_of_the_valence_band_top_percent": {"O 2p": 76, "Cu 3d": 19, "the rest": 4}, "shares_within_0.3_eV_of_the_conduction_band_bottom_percent": {"Cu 3d": 64, "O 2p": 28, "Sb 5p": 1, "Ga 4p": 1, "Sb 5s": 1, "the rest": 5}, "shares_of_the_highest_filled_state_percent": {"O 2p": 77, "Cu 3d": 19, "the rest": 3}, "shares_of_the_lowest_empty_state_percent": {"Cu 3d": 64, "O 2p": 25, "Sb 5p": 1, "Sb 5s": 1, "Ga 4p": 1, "Ga 4s": 1, "the rest": 7}, "other_spins_edge_below_the_valence_band_top_eV": 0.39, "other_spins_edge_above_the_conduction_band_bottom_eV": 0.08, "top_and_bottom_have_opposite_spins": true}, "ground_state": {"method": "r²SCAN+U", "program": "our DFT code", "energy_above_hull_meV_per_atom": 17, "magnetic_order": "ferromagnetic"}, "notes_on_the_results": {"notes": ["The remaining notes are on the crystal's structure and ground state.", "The electrons with a U may settle in several states, and this is the lowest that a search found in this cell."]}, "run_times": {"this_property": ["Our DFT code, r²SCAN+U single point with density of states, 2 runs (40 atoms, 4×4×4 k-mesh, 8×8×8 k-mesh for the density of states, spin-polarised): 1.7 to 1.8 min each on 16 vCPUs (AMD EPYC).", "Of these, the runs added for the analysis of the shells (methods run: r²SCAN+U) used 27 vCPU-minutes.", "Of these, the runs added for the analysis of the band edges (methods run: r²SCAN+U) used 29 vCPU-minutes.", "A calculation may also rest on runs that weren't added for it."]}}